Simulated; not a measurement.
{"formula": "Na2PrErTe4", "space_group": "P2/m", "property": "effective masses", "method": {"name": "r²SCAN+rVV10 without spin–orbit coupling or phonons, as the bare bands' conductivity masses, averaged over each edge's carriers at 300 K", "program": "Our DFT code and BoltzTraP2 26.3.1", "known_error": "We have no test with 4f electrons in the core, and in our tests against HSE06 with spin–orbit coupling, r²SCAN's mean masses were 8% off for the electrons of 12 semiconductors and 13% off for the holes of nine, which were mostly too light."}, "notes": ["A carrier's mass is the harmonic mean over directions.", "The distance to the next band is the least at one k-point, among the states within 0.1 eV of the edge.", "Spin–orbit coupling on its heavy atoms can change the masses markedly.", "Real 4f levels, which are left out, can lie within the gap, and then take the place of a band edge.", "The remaining notes are on the crystal's structure and ground state.", "Pr and Er are calculated as trivalent, with their 4f electrons held in the core, so those moments and levels are left out. Their PAW files are pslibrary's, regenerated with an added f projector that was set by agreement with VASP.", "The gap in r²SCAN+rVV10 is typically 20 to 30% too narrow, by our tests.", "With spin–orbit coupling a gap in r²SCAN+rVV10 is usually too narrow, so it needn't be nearer the real one than the gap without.", "The ground state's values with spin–orbit coupling are our DFT code's without it, plus the changes that VASP finds in r²SCAN, since our DFT code can't add it with our PAW files that hold 4f electrons in the core."], "caution": "The crystal's structure or ground state is in some doubt; see the notes after the results.", "values": {"electron_mass_mₑ": 0.47, "electron_masses_by_direction_mₑ": {"along b": 0.37, "normal to the bc plane": 0.45, "along c": 0.7}, "electron_density_of_states_mass_mₑ": 0.91, "effective_density_of_conduction_states_at_300_K_per_cm3": 2.2e+19, "conduction_bottom_at": "Γ", "distance_to_the_next_conduction_band_eV": 0.03, "hole_mass_mₑ": 0.56, "hole_masses_by_direction_mₑ": {"along a": 0.4, "along b": 0.42, "normal to the ab plane": 2.1}, "hole_density_of_states_mass_mₑ": 0.96, "effective_density_of_valence_states_at_300_K_per_cm3": 2.4e+19, "valence_top_at": "Γ", "distance_to_the_next_valence_band_eV": 0.0}, "structure": {"cell": {"a": 7.718, "b": 4.453, "c": 7.864, "beta": 109.06}, "sites": [["Na", "1a", 0, 0, 0], ["Na", "1e", 0.5, 0.5, 0], ["Pr", "1f", 0, 0.5, 0.5], ["Er", "1g", 0.5, 0, 0.5], ["Te", "2m", 0.2577, 0, 0.7417], ["Te", "2n", 0.2649, 0.5, 0.2643]], "relaxed_in": "r²SCAN+rVV10", "starting_structure": "a calculated one from the Alexandria database"}, "ground_state": {"method": "r²SCAN+rVV10", "program": "our DFT code", "energy_above_hull_meV_per_atom": 7, "magnetic_order_without_4f_moments": "none"}, "notes_on_the_results": {"notes": ["The remaining notes are on the crystal's structure and ground state.", "The ground state's band edges weren't searched for again with spin–orbit coupling, so its gap with that may be too wide."]}, "run_times": {"this_property": ["Our DFT code, r²SCAN+rVV10 single point with band energies, 5 runs (8 atoms, 36 k-points): from 6 s (bands at 72 k-points) to 19 s (bands at 320 k-points) on 16 vCPUs, summing to 64 s.", "Our DFT code, r²SCAN+rVV10 single point with band energies (8 atoms, 36 k-points, bands at 38 k-points): 26 s on 4 vCPUs (Intel Xeon).", "BoltzTraP2, band interpolation and Boltzmann transport (8 atoms, 5 bands, 624 irreducible k-points): 25 s on 4 vCPUs (AMD EPYC).", "Together these used 20 vCPU-minutes."]}}